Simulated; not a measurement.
{"formula": "SnRuIrO6", "space_group": "P4_2nm", "property": "magnetic ground state among collinear orders", "method": {"name": "r²SCAN", "program": "The DFT code, and the DFT code for spin–orbit coupling, in r²SCAN's locally collinear form", "known_error": "On insulators without a U in our tests, it told rightly whether a magnet has a net moment or is an antiferromagnet in 124 of 135, missed measured ordered moments by 0.4 μB on average, and gave an order to 9 of 22 that really have none. Its competing phases and elements may have used any of our builds. Put on one zero, their energies agreed within 0.13 meV per atom in nine of ten, but about one magnetic run in fifty ended in another state."}, "notes": ["The moments are spins alone, and a site's is that within a sphere whose radius is about 0.4 of its atom's shortest bond. That holds only a third to three quarters of a 4d or 5d ion's spin.", "A label such as O1 counts that element's sites, in the structure's order.", "The values with spin–orbit coupling rest on a further run, with no atom moved and the spins started along c. All the others leave it out.", "The magnetic orders were compared without spin–orbit coupling, which is strong on Ru and Ir, and can change which is lowest."], "caution": "Some of these results are doubtful; see the notes after them.", "structure": {"cell": {"a": 4.582, "c": 9.546}, "sites": [["Sn", "2a", 0, 0, 0], ["Ru", "2a", 0, 0, 0.3319], ["Ir", "2a", 0, 0, 0.6683], ["O", "4c", 0.1855, 0.1855, 0.4994], ["O", "4c", 0.1971, 0.1971, 0.1702], ["O", "4c", 0.1971, 0.1971, 0.8305]], "relaxed_in": "r²SCAN", "starting_structure": "a calculated one from the Alexandria database"}, "values": {"magnetic_order": "ferrimagnetic", "kind_of_order_is_decided_in_this_method": false, "net_moment_μB_per_formula_unit": 1.0, "magnetisation_T": 0.12, "site_moments_μB": {"Ru": 0.95, "Ir": -0.31, "O1": 0.04, "O3": 0.05}, "with_spin_orbit": {"sizes_of_spin_moments_μB": {"Ru": 0.96, "Ir": 0.28}, "net_spin_moment_μB_per_formula_unit": 1.07}, "without_it_on_the_same_k_points": {"sizes_of_spin_moments_μB": {"Ru": 0.96, "Ir": 0.31}, "net_spin_moment_μB_per_formula_unit": 1.0}, "list_of_orders": [{"order": "parallel spins on Ru with Ir opposed", "energy_meV_per_magnetic_atom": 0}, {"order": "spins opposed in half of the Ir–Ru pairs at 3.21 Å, all at 3.60 Å and none of the Ru–Ru pairs at 4.58 Å", "energy_meV_per_magnetic_atom": 1.3}, {"order": "spins opposed in none of the Ir–Ru pairs at 3.21 Å, all at 3.60 Å and none of the Ru–Ru pairs at 4.58 Å", "energy_meV_per_magnetic_atom": 3.1}, {"order": "spins opposed in all of the Ir–Ru pairs at 3.21 Å, half at 3.60 Å and all of the Ru–Ru pairs at 4.58 Å", "energy_meV_per_magnetic_atom": 25}]}, "ground_state": {"method": "r²SCAN", "program": "The DFT code, and the DFT code for spin–orbit coupling, in r²SCAN's locally collinear form", "energy_above_hull_meV_per_atom": 66}, "notes_on_the_results": {"notes": ["By their coarse meshes of k-points, the list's energies can be several meV off.", "The magnetic order is undecided, since the lowest states are too close to rank with confidence. One of them has opposed spins and no net moment, and the values are for another.", "This is the lowest state found from nine collinear starts. The list's distances and energies, per Ru, are from rougher runs with fewer k-points, on the structure relaxed from parallel spins. With the two compared states relaxed and with the full k-points, the best other state whose large spins aren't parallel lies 0.8 meV per Ru higher. The list leaves out further states, from +31 up.", "Without a U, the gap in r²SCAN of a compound with moments on an open d shell can be several times too narrow.", "The two runs' gaps are 0.23 eV with the coupling and 0.22 eV without it. The gap with the coupling is given as it stands, so its difference from the ground state's own gap includes the change of PAW data.", "With spin–orbit coupling, Ir's spin density can point many ways within each atom, and r²SCAN has no unique form for that. The run with it takes the locally collinear form, which follows the spin's direction at each point. The gap and Ir's spin can depend strongly on that choice, and on the code. The projected form, which is the DFT code's default and takes only the spin along one axis, tends to give narrower gaps, and the multicollinear form wider ones. None is known to be the most accurate.", "The integral of the spin density's size, whatever its direction, is 2.17 μB per formula unit with the coupling and 2.15 without it."]}}